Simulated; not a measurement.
{"formula": "Sc4CoCu3", "space_group": "P4/mmm", "property": "magnetic ground state among collinear orders", "method": {"name": "r²SCAN", "program": "dft", "known_error": "On metals of V to Ni other than oxides and halides in our tests, it told rightly whether a magnet has a net moment or is an antiferromagnet in 82 of 96, made strong magnets' net moments 14% too large on average, and gave moments to 13 of 22 that have no magnetic order. Its competing phases and elements may have used any of our builds. Put on one zero, their energies agreed within 0.13 meV per atom in nine of ten, but about one magnetic run in fifty ended in another state."}, "notes": ["The moments are spins alone, and a site's is that within a sphere whose radius is about 0.4 of its atom's shortest bond.", "A label such as Sc1 counts that element's sites, in the structure's order.", "The polarisation is averaged over about 0.1 eV.", "Moments that are too large can reverse the polarisation's sign, as they do in iron.", "r²SCAN puts the magnetic metals Cr, Fe and Co too low in energy beside many of their compounds, so one that has been made can seem unstable, most of all where that element is among its competing phases.", "In our tests r²SCAN made most magnetic metals' net moments too large, a few by over half. A weak moment can be several times too large, and even a large one may not be real."], "caution": "Some of these results are doubtful; see the notes after them.", "values": {"magnetic_order": "ferromagnetic", "kind_of_order_is_decided_in_this_method": true, "net_moment_μB_per_formula_unit": 0.56, "magnetisation_T": 0.049, "site_moments_μB": {"Sc1": -0.18, "Co": 1.33}, "spin_polarisation_at_fermi_level_percent": 7, "list_of_orders": [{"order": "parallel spins", "energy_meV_per_magnetic_atom": 0}, {"order": "spins opposed in none of the Co–Co pairs at 3.21 Å, none at 4.55 Å and all at 12.87 Å", "energy_meV_per_magnetic_atom": 8.5}, {"order": "spins opposed in 1/4 of the Co–Co pairs at 3.21 Å, half at 4.55 Å and none at 12.87 Å", "energy_meV_per_magnetic_atom": 76}, {"order": "spins opposed in half of the Co–Co pairs at 3.21 Å, all at 4.55 Å and none at 12.87 Å", "energy_meV_per_magnetic_atom": 82}, {"order": "spins opposed in all of the Co–Co pairs at 3.21 Å, none at 4.55 Å and none at 12.87 Å", "energy_meV_per_magnetic_atom": 179}]}, "structure": {"cell": {"a": 3.211, "c": 12.905}, "sites": [["Sc", "2g", 0, 0, 0.1183], ["Sc", "2g", 0, 0, 0.3735], ["Co", "1c", 0.5, 0.5, 0], ["Cu", "1d", 0.5, 0.5, 0.5], ["Cu", "2h", 0.5, 0.5, 0.2465]], "relaxed_in": "r²SCAN", "starting_structure": "a calculated one from the Alexandria database"}, "ground_state": {"method": "r²SCAN", "program": "dft", "energy_above_hull_meV_per_atom": 1}, "notes_on_the_results": {"notes": ["By their coarse meshes of k-points, the list's energies can be several meV off.", "This is the lowest state found from nine collinear starts. The list's distances and energies, per Co, are from rougher runs with fewer k-points, on the structure relaxed from parallel spins. With the two compared states relaxed and with the full k-points, the best other state lies 7.0 meV per Co higher. The list leaves out further states, from +104 up."]}}